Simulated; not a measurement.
{"formula": "CaTe3O8", "space_group": "C2/c", "property": "Seebeck coefficient against doping and temperature", "of": {"carriers": "electrons"}, "method": {"name": "Boltzmann equation at a constant relaxation time, on r²SCAN's bands with spin–orbit coupling", "program": "The DFT code and BoltzTraP2 26.3.1", "known_error": "In our only tests with gaps over 1 eV in r²SCAN, on three oxides and TiCoSb, whose gaps reach 2.2 eV, it fell short of all 14 measured coefficients, typically by a third. Our checks add no k-points between the lines that a note describes, so a value can occasionally be off by several times what they show, above all where many bands cross near an edge, as in a supercell."}, "notes": ["Each mass is that of one parabolic band with as many electrons and the same conductivity or Seebeck coefficient.", "The values without an axis are for grains of all orientations side by side. In so low a symmetry the axes are the conductivity's principal ones, which are found anew at each doping and temperature.", "While one sign of carrier conducts, the coefficient depends on how the relaxation time changes with energy, and not on its length. The second set of values has scattering in proportion to the density of states, which in doped crystals missed measurements by more, nearly always falling short, and sometimes had the wrong sign.", "The highest power factor is sought among the dopings of 10¹⁷ to 10²¹ per cm³ that give the coefficient the carriers' own sign, and leave the Fermi level within 0.5 eV of the gap.", "Doping only moves the Fermi level in the static crystal's bands, which is crude at 10²¹ per cm³. Phonon drag and polarons are left out, and whether the crystal can be so doped or so heated isn't calculated.", "The remaining notes are on the crystal's structure and ground state.", "The gap in r²SCAN is typically 20 to 30% too narrow, by our tests."], "values": {"net_doping_per_cm3": [1e+18, 1e+19, 1e+20, 1e+21], "seebeck_coefficient_microvolt_per_K": {"300 K": [-443, -255, -142, -69], "600 K": [-625, -430, -257, -114], "900 K": [-706, -508, -316, -141]}, "seebeck_coefficient_with_scattering_by_density_of_states_microvolt_per_K": {"300 K": [-363, -173, -22, -38], "600 K": [-484, -288, -114, -62], "900 K": [-574, -377, -193, -93]}, "seebeck_coefficient_by_axis_microvolt_per_K": {"best conducting": {"300 K": [-451, -265, -152, -71], "600 K": [-637, -442, -267, -118], "900 K": [-714, -516, -324, -145]}, "second": {"300 K": [-435, -247, -130, -56], "600 K": [-602, -408, -234, -86], "900 K": [-675, -477, -286, -105]}, "third": {"300 K": [-425, -236, -115, -78], "600 K": [-604, -410, -244, -128], "900 K": [-705, -508, -320, -158]}}, "conductivity_over_relaxation_time_1e18_per_ohm_m_s": {"300 K": [0.047, 0.46, 3.7, 27], "600 K": [0.034, 0.34, 3.1, 26], "900 K": [0.028, 0.28, 2.8, 24]}, "conductivity_over_relaxation_time_by_axis_1e18_per_ohm_m_s": {"best conducting": {"300 K": [0.082, 0.81, 7.0, 57], "600 K": [0.066, 0.66, 6.2, 54], "900 K": [0.058, 0.57, 5.6, 51]}, "second": {"300 K": [0.033, 0.32, 2.4, 15], "600 K": [0.021, 0.21, 1.9, 13], "900 K": [0.016, 0.15, 1.5, 11]}, "third": {"300 K": [0.026, 0.24, 1.7, 10], "600 K": [0.015, 0.15, 1.3, 10], "900 K": [0.012, 0.12, 1.2, 10]}}, "fermi_level_above_the_conduction_band_bottom_eV": {"300 K": [-0.06, 0.0, 0.09, 0.23], "600 K": [-0.21, -0.09, 0.04, 0.21], "900 K": [-0.4, -0.22, -0.04, 0.19]}, "conductivity_mass_in_electron_masses": {"300 K": [0.6, 0.62, 0.77, 1.0], "600 K": [0.82, 0.83, 0.89, 1.1], "900 K": [0.99, 1.0, 1.0, 1.2]}, "seebeck_mass_in_electron_masses": {"300 K": [0.67, 0.71, 1.2, 2.4], "600 K": [1.4, 1.4, 1.7, 2.1], "900 K": [1.7, 1.7, 1.8, 1.9]}, "highest_power_factor_over_relaxation_time_1e10_W_per_m_K2_s": {"300 K": 16, "600 K": 35, "900 K": 49}, "doping_at_that_power_factor_per_cm3": {"300 K": 5e+20, "600 K": 7e+20, "900 K": 7e+20}, "seebeck_coefficient_at_that_power_factor_microvolt_per_K": {"300 K": -100, "600 K": -141, "900 K": -167}, "gap_of_these_bands_eV": 2.88}, "structure": {"cell": {"a": 12.58, "b": 5.693, "c": 10.031, "beta": 115.74}, "sites": [["Ca", "4e", 0, 0.4382, 0.25], ["Te", "4a", 0, 0, 0], ["Te", "8f", 0.2161, 0.0881, 0.858], ["O", "8f", 0.0804, 0.2181, 0.6619], ["O", "8f", 0.0989, 0.2415, 0.118], ["O", "8f", 0.1047, 0.0917, 0.4078], ["O", "8f", 0.1842, 0.3954, 0.9104]], "relaxed_in": "r²SCAN", "starting_structure": "a measured one from the Crystallography Open Database"}, "ground_state": {"method": "r²SCAN", "program": "dft", "energy_above_hull_meV_per_atom": 0, "magnetic_order": "none"}, "notes_on_the_results": {"notes": ["The bands have a gap of 2.88 eV, against a gap of 2.92 eV without spin–orbit coupling.", "Within 0.3 eV of their bottom, the conduction bands have minima at the zone-boundary point k = (1, 0, 0) (one valley) and at the zone-boundary point k = (1, 0, 0) (one valley, 0.20 eV higher). Here k is in the reciprocal axes of the conventional cell. Valleys with a barrier of under 15 meV between them count as one. Where two bands cross, the interpolation can make the crossing look like a valley.", "The sums count the calculated bands' states within 1.2 eV of the band edges, with BoltzTraP2's limit on the Fermi function's argument (fd._FD_XMAX) set to 60. For the second set, our script finds the mean squared velocity at each energy in bins of 0.005 meV, on up to eight randomly shifted k-meshes.", "BoltzTraP2 interpolated the bands from 986 k-points that symmetry leaves distinct, and misses further points near the edges by about 1 meV. The crystal's lattice planes lie up to 9.0 Å apart, so each k-point near a band edge was put on a line of 12 across the zone, at right angles to those planes. As a check, the sums were repeated with lines of half as many, and with a Fourier series that is smoother from one line to the next, each time with other random shifts. That changes the given tables of Seebeck coefficients and conductivities by 1% or less, with a coefficient's size taken as at least 86 μV/K and at most 500.", "The remaining notes are on the crystal's structure and ground state.", "An estimate puts this formula's other structure higher. It rests on a stored DFT result in the DFT code's r²SCAN+rVV10, shifted by a fit to the scale of the DFT code's r²SCAN. Only the shift depends on a structure that a learned potential relaxed."]}, "run_times": {"this_property": ["r²SCAN+SOC single point with band energies, 4 runs (24 atoms, 30 k-points): from 31 s (bands at 36 k-points) to 1.9 min (bands at 173 k-points) on 16 vCPUs (AMD EPYC), summing to 4.9 min.", "r²SCAN+SOC single point with band energies, 3 runs (24 atoms, 30 k-points): from 84 s (bands at 183 k-points) to 4.7 min (bands at 184 k-points) on 16 vCPUs (Intel Xeon), summing to 9.7 min.", "BoltzTraP2, band interpolation and Boltzmann transport, 3 runs (24 atoms, 12 bands): from 9 s to 15 s (both of those: 986 irreducible k-points) on 4 vCPUs (AMD EPYC), summing to 36 s.", "BoltzTraP2, band interpolation and search for valleys (24 atoms, 12 bands, 442 irreducible k-points): 3 s on 4 vCPUs (AMD EPYC).", "Together these used 3.9 vCPU-hours."]}}